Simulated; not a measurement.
{"property": "binding of a point defect to a dislocation", "host": "Si", "host_structure": "diamond-cubic", "dislocation": "90° Shockley partial", "burgers_vector": "1/6⟨112⟩, 2.22 Å long", "line": "⟨110⟩", "glide_plane": "{111}", "form": "glide set, with the double-period reconstruction", "defect": "Pb in place of Si", "series": ["Substitutes for Si, and its vacancy, at the 90° Shockley partial (double period) in Si, by defect", "Pb in place of Si at the dislocations of Si, by dislocation", "Substitutional Pb at the 90° Shockley partial (double period) in diamond-cubic elements, by host"], "definition": "The defect's energy in the perfect crystal less that at its best place found at the core, each over the same cell without it, so that a positive value means attraction. The defect is defined by the atoms added and removed, and may take any shape. The main value has the Fermi level at the middle of each method's own gap, and on each side the charge that HSE06 makes stable there, among those found. The cores' own bands keep their filling.", "cell": "A periodic cell of 576 atoms, 15.4 Å long along the line, has two straight dislocations of opposite sign, joined by a ribbon of intrinsic stacking fault. Each lies 19 Å from the nearest other, and the cell was strained to cancel its mean stress, except along the line. One dislocation takes the defect.", "method": "Plane-wave PAW DFT in our DFT code, at 0 K, with no vibrations or spin–orbit coupling. Every run has a cutoff of 330 eV (the middle of its fade, and below the program's default for many elements) and Gaussian smearing of 0.01 eV. r²SCAN relaxed the structures, at its own lattice. The values in HSE06 and a dielectric-dependent r²SCAN hybrid (8.5% exact exchange, which is 1/ε∞ in r²SCAN) are single points on those. Each supercell's energy follows our DFT code's search for lower electronic states, magnetic ones included. The reference is a perfect supercell of 576 atoms with the same length along the line. Forces are under 0.02 eV/Å, at the k-point (¼, ¼, ¼). Charged cells have Kumagai and Oba's correction, with r²SCAN's static permittivity (a mean of 11.7), and the two cells are aligned by the potential at the atoms farthest from the cores. A charge counts only where our own test finds its carriers bound to the defect, and not spread through the cell or along a core. A carrier that only a hybrid's own relaxation would trap is missed.", "search": "At the core the learned potential PET-MAD made 79 relaxations, from unlike sites and from random leaps. At each charge of the main search another learned potential relaxed 59 starts. DFT relaxed 12 structures: the lowest of those and some sites picked for their strain or bonding, and at other charges its own lowest and some with a bond opened. The perfect crystal was searched likewise, with 3 in DFT.", "known_errors": "This kind of calculation missed its small check against measurements. In Si, r²SCAN binds neutral O 44% and neutral B 90% more strongly than measured, and neutral Au 53% more weakly, though measurements average over sites. A weaker check of sites, mostly against images of nitride alloys, passed with 9 of 10: in eight cases in GaN, AlN and diamond (four from one experiment) r²SCAN puts the solute on the observed side of the core, as its size alone would, and in GaN it picks the dislocation that gathers more Al, but not the one that gathers more Mg. Binding energies in other hosts, and the charge levels, are unchecked. In 15 repeats, a cell with 1.8 times the atoms changed r²SCAN's binding by 0.025 eV (3%) on average, and by up to 0.08 eV (20%) for a charged dopant in GaAs. In 5, a longer line changed it by 0.016 eV (1%) on average. In 29 random cases, two searches from different seeds, one twice as wide and neither with exchanges of atoms, gave main values within 0.05 eV in 25. For a vacancy and an interstitial in SiC they differed by 0.6 and 0.7 eV (19 and 66%). In 6 cases the energy at some charge differed by over 0.1 eV, so the other charges and the levels are less sure. On 67 bindings in 14 semiconductors, r²SCAN in VASP differed by 0.024 eV (2%) on average, and at most by 0.18 eV (43%), for Cu in InP. That leaves out five in which VASP ended in another spin state, and those in which it gave no value. In 58 tests of r²SCAN, PBEsol and RPBE on small cells, these settings gave forces within 0.5% of those at 600 eV with the default cores.", "charge": {"at_the_core": 0, "in_the_perfect_crystal": 0}, "binding_energy_eV": {"r²SCAN": 0.62, "HSE06": 0.62, "dielectric-dependent r²SCAN hybrid": 0.63}, "agreement": "All find attraction. They span 0.01 eV, or 2% of their mean size.", "by_charge": {"+2": {"r²SCAN at the core": "leaves holes in a band", "r²SCAN in the perfect crystal": "leaves holes in a band"}, "0": {"r²SCAN at the core": "4 Si at 2.61–2.67 Å, 0.0 μB", "r²SCAN in the perfect crystal": "4 Si at 2.58 Å, 0.0 μB", "binding_eV": {"r²SCAN": 0.62, "HSE06": 0.62}}, "−2": {"r²SCAN at the core": "leaves electrons in a band", "r²SCAN in the perfect crystal": "leaves electrons in a band"}}, "charge_levels": {"about": "Transitions between the charges that count, in eV above the perfect crystal's valence edge, so with no shallow, hydrogen-like ones. HSE06 has only the charges that r²SCAN makes stable in or near its gap, at the core or in the crystal. The core's are given only within the window in which the clean core stays neutral, as judged by the clean array's bands and by opening a bond to trap two carriers.", "r²SCAN": {"crystal's_gap": 0.77, "in_the_perfect_crystal": "none found", "window": [0.07, 0.59], "at_the_core": "none found", "binding_eV_with_the_Fermi_level_at_the_window's_ends": [0.62, 0.62]}, "HSE06": {"crystal's_gap": 1.15, "in_the_perfect_crystal": "none found", "window": [0.09, 0.97], "at_the_core": "none found", "binding_eV_with_the_Fermi_level_at_the_window's_ends": [0.62, 0.62]}}, "by_place": {"about": "r²SCAN's binding at each unlike place that it relaxed, with the charge 0 there and in the perfect crystal.", "columns": ["x from the core's middle (Å)", "y", "the clean site's volume (% over the crystal's)", "nearest atoms", "binding (eV)"], "rows": [[2.2, 3.5, 6.6, "4 Si at 2.61–2.67 Å", 0.62], [-1.2, 3.6, 4.6, "4 Si at 2.59–2.66 Å", 0.53], [0.1, 2.8, 6.6, "4 Si at 2.61–2.64 Å", 0.47], [0.6, -0.4, 0.0, "4 Si at 2.56–2.67 Å", 0.24], [-11.0, -8.9, 0.1, "4 Si at 2.58 Å", 0.01, "between the dislocations"], [-2.2, -3.6, -5.9, "4 Si at 2.53–2.56 Å", -0.44]]}, "structures_in_r²SCAN": {"about": "Of the main states. Atoms are given in Å from the guest, with z along the line, and at the core y normal to {111}. The crystal's nearest neighbours are 2.36 Å apart. A Löwdin charge depends on its basis, and suits only a comparison of the two places.", "clean_core": {"period_ang": 7.7, "in_7.70_ang_of_line": {"rings_of_3_4_5_or_7_atoms": {"5": 4, "7": 8}, "atoms_without_their_four_usual_neighbours": {}}, "shortest_and_longest_bonds_ang": {"Si–Si": [2.31, 2.46]}, "least_and_greatest_bond_angle_deg": [94, 134]}, "at_the_core": {"ang_from_the_core's_middle": 4.1, "side": "away from the extra half-plane (stretched)", "clean_site's_Voronoi_volume_percent_over_the_crystal's": 6.6, "clean_site's_neighbours": {"Si": 4}, "electron's_potential_energy_at_the_clean_site_over_the_far_atoms'_eV": -0.35, "nearest_atoms": "4 Si at 2.61–2.67 Å", "ang_off_its_site": 0.06, "host_atoms_that_moved_over_0.3_bonds": 0, "Lowdin_charge_e": 0.08, "moment_added_to_the_cell_muB": 0.0, "atoms": ["Pb 0.00 0.00 0.00", "Si 1.41 -0.71 2.07", "Si 1.45 -0.71 -2.07", "Si 0.03 2.65 0.01", "Si -2.55 -0.78 0.12", "Si 0.18 0.15 -3.87", "Si 1.60 -3.05 1.79", "Si -3.42 0.08 -1.90", "Si 0.18 0.15 3.91", "Si 0.66 -3.94 -0.25", "Si -1.09 3.34 -1.94", "Si -3.43 0.07 2.10", "Si -1.09 3.33 1.96", "Si 2.30 3.35 0.00", "Si 3.58 0.18 1.95", "Si 3.60 0.20 -1.94", "Si 1.86 -3.03 -2.05"]}, "in_the_perfect_crystal": {"nearest_atoms": "4 Si at 2.58 Å", "ang_off_its_site": 0.0, "host_atoms_that_moved_over_0.3_bonds": 0, "Lowdin_charge_e": 0.08, "moment_added_to_the_cell_muB": 0.0, "relaxation_volume_from_the_cell's_pressure_ang3": 14.3, "atoms": ["Pb 0.00 0.00 0.00", "Si 1.22 -0.86 2.10", "Si 1.22 -0.86 -2.10", "Si -2.43 -0.86 0.00", "Si 0.00 2.58 0.00", "Si 0.00 0.00 3.89", "Si 0.00 0.00 -3.90", "Si -3.38 0.00 1.95", "Si -2.26 -3.19 0.00", "Si -3.38 0.00 -1.95", "Si -1.13 3.19 1.95", "Si 2.26 3.19 0.00", "Si -1.13 3.19 -1.95", "Si 1.13 -3.19 1.95", "Si 3.39 0.00 1.95", "Si 1.13 -3.19 -1.96", "Si 3.39 0.00 -1.95"]}}, "run_times": ["r²SCAN relaxation of the host alone in the dipole's cell, with a search for lower electronic states, in our DFT code (576 atoms): 339 s on 32 vCPUs (AMD EPYC).", "a search of a defect's sites and shapes, with the learned potential PET-MAD, 2 runs (576 atoms): 171 to 223 s each on 16 vCPUs (AMD EPYC).", "r²SCAN relaxation of the defect in the dipole's cell, with a search for lower electronic states, in our DFT code, 12 runs (576 atoms): 358 to 794 s each on 32 vCPUs (AMD EPYC, Intel Xeon).", "relaxations with a learned potential, and not DFT, 6 runs (576 atoms): 3 to 11 s each on one shared H100.", "HSE06 single point of the defect in the dipole's cell, with a search for lower electronic states, in our DFT code (576 atoms): 48 s on one H200.", "HSE06 single point of the host alone in the dipole's cell, with a search for lower electronic states, in our DFT code (576 atoms): 44 s on one H200.", "r²SCAN relaxation of carriers that the clean core traps, in the dipole's cell, with a search for lower electronic states, in our DFT code, 2 runs (576 atoms): 328 to 339 s each on 32 vCPUs (AMD EPYC).", "dielectric-dependent r²SCAN hybrid single point of the defect in the dipole's cell, with a search for lower electronic states, in our DFT code (576 atoms): 61 s on one H200.", "dielectric-dependent r²SCAN hybrid single point of the host alone in the dipole's cell, with a search for lower electronic states, in our DFT code (576 atoms): 54 s on one H200.", "r²SCAN relaxation of the host alone in the perfect supercell, with a search for lower electronic states, in our DFT code (576 atoms): 321 s on 32 vCPUs (AMD EPYC).", "r²SCAN relaxation of the defect in the perfect supercell, with a search for lower electronic states, in our DFT code, 3 runs (576 atoms): 392 to 534 s each on 32 vCPUs (AMD EPYC).", "HSE06 single point of the defect in the perfect supercell, with a search for lower electronic states, in our DFT code (576 atoms): 47 s on one H200.", "HSE06 single point of the host alone in the perfect supercell, with a search for lower electronic states, in our DFT code (576 atoms): 47 s on one H100.", "dielectric-dependent r²SCAN hybrid single point of the defect in the perfect supercell, with a search for lower electronic states, in our DFT code (576 atoms): 61 s on one H200.", "dielectric-dependent r²SCAN hybrid single point of the host alone in the perfect supercell, with a search for lower electronic states, in our DFT code (576 atoms): 56 s on one H200."]}